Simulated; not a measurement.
{"fragment": "Ir", "formula": "Ir", "covered_by": "AlCl*, 6 in the cell, or 5.9 a nm²", "face": "IrAl(110)", "about": "Part of a network of reactions for the thermal atomic layer deposition of IrAl on itself. The slab was cut from the crystal at rev-vdW-DF2's lattice (a = 3.006 Å), and is 6.5 Å thick, with its lowest 50% of atoms held and Al and Ir outermost. In rev-vdW-DF2 it had the lowest surface energy, by only 1 to 3%, of 8 endings of 5 low-index faces that aren't polar, each in its smallest cell, at chemical potentials midway between those of the film's equilibria with its two neighbouring solids. In rev-vdW-DF2's tests of this slab with Cl, CO and an adatom, a finer k-mesh than the energies' moved an energy of adsorption by up to 0.04 eV (2.2%), a wider cell (where the site was the same) by 0.02 eV (1.0%), and more held layers by 0.08 eV (4.1%), where the percentages are of those energies' mean size.", "method": "Plane-wave PAW DFT in our DFT code. rev-vdW-DF2 made the structures and vibrations, from starts that learned potentials proposed, and r²SCAN+rVV10, optB88-vdW and RPBE are single points on those structures. optB88-vdW is close kin to rev-vdW-DF2, so their agreement shows little. RPBE has no dispersion, so it binds large fragments too weakly, to the slab and to each other. A star marks what is adsorbed. Energies are electronic, with no zero-point energy unless they say so. PET-MAD ran with D3 dispersion. The slab is Al32Ir32, with its lowest 32 atoms held, in a cell of 1.02 nm² by 22.5 Å, with a dipole correction. Its k-mesh is 2×2 shifted for structures and 3×3 for energies, which are extrapolated from a Gaussian smearing of 0.2 eV. Each energy had a search for lower electronic states. rev-vdW-DF2's also tested for a magnet, and the other methods have spin only where it found one. In a bond or a structure the slab's atoms are marked (s) and the layer's (l), and z is from the slab's highest atom under the layer alone. Atoms count as bonded within 1.22 times the sum of their covalent radii plus 0.1 Å, and hollows of different stacking aren't told apart. Wavenumbers are with the slab held still, so by the reduced mass the stretch of a bond to one of its atoms is too low, by up to about half where that atom is much the lighter. The layer is held still too, so the stretch of a heavy atom's bond to one of its light atoms can be several times too low. The layer's copies are spectators, and whatever the equation names is added to them. Every structure has that same count, which stay whole on the slab but are arranged anew, and its energy is taken against the layer alone, as its own search arranged it, which needn't be the lowest way. What is added can squeeze the spectators into the rest of a small cell, which can cost more than on a wide face at this coverage. Only a metal atom that is added, bare or in a complex, may bond to spectators, and not if one of its ligands is their like. Any other bond to one counts as another species, and so as another step. Whether such a layer would form, or last at a process's temperature, isn't tested here.", "the_layer_alone_in_rev-vdW-DF2": {"copies_by_their_bonds": {"Al to 2 Al and 2 Ir": 6}, "contacts_of_bonding_length_between_copies": {"Al–Al": 1, "Al–Cl": 2}}, "known_errors": ["Against 9 binding energies of H, O and small molecules on Ru, Rh and Ir, derived from measurements, the mean absolute error was 0.33 eV (29% of the mean size) in rev-vdW-DF2, 0.49 (43%) in r²SCAN+rVV10, 0.33 (29%) in optB88-vdW and 0.29 (25%) in RPBE. In rev-vdW-DF2, all of them were too strong. RPBE's error is mostly that of NH₃ and two alkanes, which it binds too weakly or not at all. In rev-vdW-DF2, 7 differences between them of over 0.2 eV (0.61 on average) were 25% off, and 100% had the right sign. So rev-vdW-DF2 missed our pass mark (0.2 eV and 25%, with differences under 50% off and 85% right in sign). Trends between faces are barely tested. No measured case had a halogen, a precursor or a large ligand, or was on Mo or a compound.", "That check is of clean faces. Among spectators only two values were checked, water's binding among O on Ru and CO's barrier to burning among O on Rh (with 0.44 of a layer, against the measured 0.5), and the mean absolute error was 0.18 eV (20% of the mean size) in rev-vdW-DF2, 0.33 (37%) in r²SCAN+rVV10, 0.18 (21%) in optB88-vdW and 0.27 (30%) in RPBE. These are too few for a pass.", "A lower arrangement may exist. A fragment that is no step's reactant has seldom had such a start.", "Of 161 random states and tops on covered faces, a search twice as long from another seed found one lower by over 0.1 eV for 29 (18%), by 1.12 eV at most, and only a higher one for 25. It found one for 1 of the 2 that had none.", "In 14 random cases with no spin in the narrower cells, VASP's r²SCAN+rVV10 gave the saddles' heights over their two ends within 0.008 eV of this program's on average (1.0% of their mean size), and 0.04 eV at worst."], "search": "The learned potential PET-MAD relaxed 72 starts, and then 32 changes to the lowest. Some were set aside, as a spectator broke up (8 starts). Another learned potential relaxed the lowest again. DFT relaxed 4 of the proposed structures.", "reaction": "Ir(solid) → Ir*", "its_energy_eV": {"covered": {"rev-vdW-DF2": -0.61, "r²SCAN+rVV10": -0.54, "optB88-vdW": -0.63, "RPBE": -0.5, "range": "0.13 eV, 23% of their mean size (0.09 eV without RPBE)", "signs": "agree"}, "clean": {"rev-vdW-DF2": 1.71, "r²SCAN+rVV10": 1.82, "optB88-vdW": 1.55, "RPBE": 1.53}}, "rise_from_the_clean_face_eV": {"rev-vdW-DF2": -2.32, "r²SCAN+rVV10": -2.36, "optB88-vdW": -2.19, "RPBE": -2.03, "range": "0.33 eV, 15% of their mean size (0.17 eV without RPBE)", "signs": "agree"}, "in_rev-vdW-DF2": {"bonded": "Ir to 2 Al and 2 Ir; Ir to a spectator's Al (×4); Ir to a spectator's Cl", "bonded_on_the_clean_face": "Ir to 2 Al and 2 Ir", "bonds_to_the_slab_Å": {"Ir1–Al(s)": [2.49, 2.52], "Ir1–Ir(s)": [2.88, 2.99]}, "bader_charge_e": -2.35, "work_function_eV": {"the_layer_alone": 5.34, "with_it": 5.31}, "wavenumbers_cm-1": "119 133 138", "to_the_nearest_spectators_Å": ["Ir1–Al(l) 2.51", "Ir1–Al(l) 2.54", "Ir1–Al(l) 2.62", "Ir1–Al(l) 2.64", "Ir1–Cl(l) 2.65"], "structure_Å": "Ir1 0.00 0.00 1.82; Al(s) 0.85 1.37 -0.11; Al(s) -0.93 -1.19 -0.15; Ir(s) 1.76 -1.15 -0.15; Ir(s) -1.85 1.35 -0.10; Al(l) 0.92 -2.33 1.92; Al(l) 2.51 0.38 1.92; Al(l) -2.62 -0.15 1.82; Al(l) -0.75 2.53 1.93; Cl(l) -1.71 -0.24 3.83"}, "notes_on_the_results": {"doubts": ["In rev-vdW-DF2 1 of 4 starts of Ir* didn't stay as they were. The lowest of those bonded to a spectator, or changed or pushed off one, 0.08 eV above the given state."]}, "run_times": ["a search for a fragment's layers with the learned potential PET-MAD (86 atoms): 1,811 s on 16 vCPUs (AMD EPYC).", "anneals by molecular dynamics, and relaxations with a learned potential, and not DFT (76 atoms): 83 s on one shared H100.", "relaxations with a learned potential, and not DFT, 2 runs (76 to 77 atoms): 1 to 2 s each on one shared H100.", "rev-vdW-DF2 relaxation of a slab in our DFT code, 8 runs (76 to 77 atoms): 79 to 118 s each on 16 vCPUs (AMD EPYC, Intel Xeon).", "rev-vdW-DF2 single point on a slab in our DFT code, with a search for lower electronic states, 4 runs (76 to 77 atoms): 22 to 260 s each on 16 vCPUs (AMD EPYC, Intel Xeon).", "a search for a fragment's poses with the learned potential PET-MAD (65 atoms): 38 s on 16 vCPUs (AMD EPYC).", "a search for a fragment's poses among spectators with the learned potential PET-MAD (77 atoms): 203 s on 16 vCPUs (Intel Xeon).", "r²SCAN+rVV10 single point on a slab in our DFT code, with a search for lower electronic states, 2 runs (76 to 77 atoms): 60 to 91 s each on 16 vCPUs (AMD EPYC).", "optB88-vdW single point on a slab in our DFT code, with a search for lower electronic states, 2 runs (76 to 77 atoms): 26 to 44 s each on 16 vCPUs (AMD EPYC).", "RPBE single point on a slab in our DFT code, with a search for lower electronic states, 2 runs (76 to 77 atoms): 23 to 29 s each on 16 vCPUs (AMD EPYC).", "rev-vdW-DF2 force constants of an adsorbate by finite differences in our DFT code (77 atoms): 53 s on 16 vCPUs (AMD EPYC)."]}